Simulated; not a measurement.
{"formula": "C12H7F4I2NO", "space_group": "P-1", "property": "electric field gradients and quadrupole couplings", "method": {"name": "r²SCAN+rVV10", "program": "dft", "known_error": "In our tests on 74 crystals, 83 quadrupole couplings of various elements lay typically 10% from the measured ones, and within 25% four times in five, though small ones can be far off."}, "notes": ["The gradients are for atoms at rest. Vzz is the tensor's principal value of largest size. A coupling is the size of eQVzz/h, for the isotope's tabulated quadrupole moment Q (Stone, IAEA, INDC(NDS)-0833, 2021). A site's number counts its element's sites in the structure's order.", "Spin–orbit coupling is left out, which can move the gradients at and beside I. In our tests it moved some heavy elements' by next to nothing, and Bi's in Bi₂Se₃ by over half.", "Our tests had no ²H, and no ¹⁴N in a molecule. Where water or a CH₃, NH₃ or NH₄ group turns, a measured coupling is an average, and can be far smaller.", "The remaining notes are on the crystal's structure and ground state.", "In a crystal of molecules, the gap in r²SCAN+rVV10 was typically 35 to 45% narrower than by G₀W₀ in our tests."], "values": {"sites": {"C1": {"Vzz_1e21_V_per_m2": -1.49, "asymmetry": 0.58}, "C2": {"Vzz_1e21_V_per_m2": 3.9, "asymmetry": 0.58}, "C3": {"Vzz_1e21_V_per_m2": 4.36, "asymmetry": 0.47}, "C4": {"Vzz_1e21_V_per_m2": 0.86, "asymmetry": 0.32}, "C5": {"Vzz_1e21_V_per_m2": -1.43, "asymmetry": 0.42}, "C6": {"Vzz_1e21_V_per_m2": 2.82, "asymmetry": 0.11}, "C7": {"Vzz_1e21_V_per_m2": 3.27, "asymmetry": 0.15}, "C8": {"Vzz_1e21_V_per_m2": -2.82, "asymmetry": 0.13}, "C9": {"Vzz_1e21_V_per_m2": 4.25, "asymmetry": 0.49}, "C10": {"Vzz_1e21_V_per_m2": 2.88, "asymmetry": 0.08}, "C11": {"Vzz_1e21_V_per_m2": 3.9, "asymmetry": 0.58}, "C12": {"Vzz_1e21_V_per_m2": -3.11, "asymmetry": 0.2}, "H1": {"Vzz_1e21_V_per_m2": 2.79, "asymmetry": 0.04, "isotope": "2H", "quadrupole_coupling_size_MHz": 0.193, "highest_NQR_line_MHz": 0.146}, "H2": {"Vzz_1e21_V_per_m2": 2.8, "asymmetry": 0.04, "isotope": "2H", "quadrupole_coupling_size_MHz": 0.193, "highest_NQR_line_MHz": 0.147}, "H3": {"Vzz_1e21_V_per_m2": 2.84, "asymmetry": 0.07, "isotope": "2H", "quadrupole_coupling_size_MHz": 0.196, "highest_NQR_line_MHz": 0.15}, "H4": {"Vzz_1e21_V_per_m2": 2.76, "asymmetry": 0.03, "isotope": "2H", "quadrupole_coupling_size_MHz": 0.19, "highest_NQR_line_MHz": 0.144}, "H5": {"Vzz_1e21_V_per_m2": 2.85, "asymmetry": 0.09, "isotope": "2H", "quadrupole_coupling_size_MHz": 0.197, "highest_NQR_line_MHz": 0.152}, "H6": {"Vzz_1e21_V_per_m2": 2.85, "asymmetry": 0.07, "isotope": "2H", "quadrupole_coupling_size_MHz": 0.197, "highest_NQR_line_MHz": 0.151}, "H7": {"Vzz_1e21_V_per_m2": 2.62, "asymmetry": 0.09, "isotope": "2H", "quadrupole_coupling_size_MHz": 0.181, "highest_NQR_line_MHz": 0.14}, "O": {"Vzz_1e21_V_per_m2": 26.0, "asymmetry": 0.38, "isotope": "17O", "quadrupole_coupling_size_MHz": 16.1, "highest_NQR_line_MHz": 4.7}, "N": {"Vzz_1e21_V_per_m2": 3.93, "asymmetry": 0.16, "isotope": "14N", "quadrupole_coupling_size_MHz": 1.94, "highest_NQR_line_MHz": 1.54}, "I1": {"Vzz_1e21_V_per_m2": 126, "asymmetry": 0.13, "Vzz_axis": "towards a neighbouring C", "isotope": "127I", "quadrupole_coupling_size_MHz": 2098, "highest_NQR_line_MHz": 627}, "I2": {"Vzz_1e21_V_per_m2": 127, "asymmetry": 0.14, "Vzz_axis": "towards a neighbouring C", "isotope": "127I", "quadrupole_coupling_size_MHz": 2117, "highest_NQR_line_MHz": 633}, "F1": {"Vzz_1e21_V_per_m2": 28.7, "asymmetry": 0.13}, "F2": {"Vzz_1e21_V_per_m2": 28.3, "asymmetry": 0.15}, "F3": {"Vzz_1e21_V_per_m2": 28.7, "asymmetry": 0.14}, "F4": {"Vzz_1e21_V_per_m2": 28.3, "asymmetry": 0.16}}}, "structure": {"cell": {"a": 7.95, "b": 8.391, "c": 11.321, "alpha": 87, "beta": 78.78, "gamma": 66.72}, "sites": [["C", "2i", 0.0112, 0.3034, 0.086], ["C", "2i", 0.0194, 0.7823, 0.0042], ["C", "2i", 0.1222, 0.1294, 0.9012], ["C", "2i", 0.1234, 0.2615, 0.5265], ["C", "2i", 0.1901, 0.2998, 0.0807], ["C", "2i", 0.1654, 0.0336, 0.3735], ["C", "2i", 0.2021, 0.0781, 0.48], ["C", "2i", 0.238, 0.8636, 0.3325], ["C", "2i", 0.2987, 0.1249, 0.8962], ["C", "2i", 0.3167, 0.9422, 0.5412], ["C", "2i", 0.3309, 0.2099, 0.9855], ["C", "2i", 0.3859, 0.7731, 0.4989], ["H", "2i", -0.0112, 0.336, 0.501], ["H", "2i", 0.1064, 0.2679, 0.6243], ["H", "2i", 0.0771, 0.1323, 0.3215], ["H", "2i", 0.216, 0.3269, 0.4886], ["H", "2i", 0.2157, 0.8212, 0.2506], ["H", "2i", 0.3512, 0.9664, 0.6246], ["H", "2i", 0.4712, 0.661, 0.5432], ["O", "2i", 0.4092, 0.5728, 0.3587], ["N", "2i", 0.3451, 0.7351, 0.3959], ["I", "2i", 0.2244, 0.5697, 0.7804], ["I", "2i", 0.2636, 0.4278, 0.2037], ["F", "2i", 0.0885, 0.0487, 0.8155], ["F", "2i", 0.1867, 0.7842, 0.0033], ["F", "2i", 0.4359, 0.0425, 0.8049], ["F", "2i", 0.5032, 0.2047, 0.9744]], "relaxed_in": "r²SCAN+rVV10", "starting_structure": "a measured one from the Crystallography Open Database"}, "ground_state": {"method": "r²SCAN+rVV10", "program": "dft", "energy_above_hull_meV_per_atom": 422, "magnetic_order": "none"}, "notes_on_the_results": {"notes": ["By Löwdin's projections, I1's p orbital along the axis of Vzz holds 1.01 electrons, and the two across it 1.94 each on average; I2's p orbital along the axis of Vzz holds 1.00 electrons, and the two across it 1.94 each on average. These counts move charge from anions to cations, so they compare only between sites with like neighbours, and to about 0.03 electron. In our tests such counts followed large changes of a gradient, but not always those of about 10%."]}, "run_times": {"this_property": ["r²SCAN+rVV10 single point with electric field gradients (54 atoms, 75 k-points): 43 s on 16 vCPUs (Intel Xeon).", "r²SCAN+rVV10 single point (54 atoms, 75 k-points): 62 s on 16 vCPUs (Intel Xeon).", "Together these used 28 vCPU-minutes."]}}